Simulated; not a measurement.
{"formula": "RbBi2", "space_group": "Fd-3m", "property": "relaxed structure and ground state", "method": {"name": "PBEsol", "program": "dft", "in_general": "The crystal is relaxed with density functional theory in a plane-wave PAW code, using PBEsol, a GGA functional, with spin. DFT starts from a learned potential's guess (PET-MAD or PET-OMat) where that lies near the starting structure, and from the starting structure too where the guess goes far. A few collinear magnetic orders are tried wherever a moment survives, and the relaxation keeps the starting symmetry unless such an order lowers it. All this is at 0 K, for perfectly ordered crystals, without zero-point energy, spin–orbit coupling, a Hubbard U or long-range dispersion forces."}, "structure": {"origin_choice": 2, "cell": {"a": 9.517}, "sites": [["Rb", "8a", 0.125, 0.125, 0.125], ["Bi", "16d", 0.5, 0.5, 0.5]], "relaxed_in": "PBEsol", "starting_structure": "a calculated one from the Materials Project", "before_relaxation": {"space_group": "Fd-3m", "origin_choice": 2, "cell": {"a": 9.603}, "sites": [["Rb", "8a", 0.125, 0.125, 0.125], ["Bi", "16d", 0.5, 0.5, 0.5]]}}, "values": {"volume_Å3_per_atom": 35.92, "density_g_per_cm3": 7.76, "formation_energy_eV_per_atom": -0.329, "band_gap_eV": 0.0, "magnetic_order": "none"}, "notes_on_the_results": {"notes": ["Relaxed RbBi₂: space group Fd-3m, 6 atoms in the primitive cell, 35.92 Å³ per atom, 7.76 g/cm³", "Neighbours: Rb has 12 Bi at 3.95 Å and 4 Rb at 4.12 Å. Bi has 6 Bi at 3.36 Å and 6 Rb at 3.95 Å.", "Formation energy: −0.329 eV per atom, from bcc Rb (space group Im-3m) and rhombohedral Bi (space group R-3m).", "Magnetism: no moments survive from a start with parallel spins.", "Band gap (PBEsol): none, so it is a metal. The density of states at the Fermi level, averaged over about 0.1 eV, is 0.42 per eV per atom."]}, "run_times": {"this_calculation": ["PBEsol single point, 3 runs (6 atoms): from 3 s (6×6×6 k-mesh, light settings) to 5 s (4×4×4 k-mesh, spin-polarised) on 4 vCPUs (AMD EPYC), summing to 12 s.", "PBEsol relaxation, 2 runs (6 atoms): 6 s (6×6×6 k-mesh, 5 steps) and 7 s (432 k-points, 4 steps) on 4 vCPUs (AMD EPYC).", "PBEsol single point with band energies, 2 runs (6 atoms, bands at 45 k-points): 7 s (6×6×6 k-mesh) and 7 s (432 k-points) on 4 vCPUs (AMD EPYC).", "Together these used 2.6 vCPU-minutes."]}}